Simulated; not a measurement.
{"formula": "Ta2Al", "space_group": "P4_2/mnm", "property": "the formation energy and the cohesive energy", "method": {"name": "the RPA on formation and cohesion, starting from the crystal as relaxed in r²SCAN", "program": "VASP 6.6.1", "as_run": ["VASP calculated the energy by the RPA, with exact exchange, on r²SCAN's orbitals, for the structure that r²SCAN relaxed, and moved no atom."], "by_quantity": ["formation energy, cohesive energy: RPA"], "in_general": "Exact exchange plus correlation in the random-phase approximation (RPA), on r²SCAN's orbitals, for the relaxed crystal, its elements and most free atoms, without vibrations. It takes metals and magnets. In our tests it missed 41 measured formation enthalpies by 0.05 eV per atom on average, and r²SCAN by 0.07. Twelve light insulators' cohesive energies were 0.1 to 0.4 eV per atom below the measurements in Goldzak et al. (2022). VASP gives the exchange and correlation energies. In a second check, our DFT code repeats them for the crystal and most elements, but no free atom. Our own scripts combine and extrapolate runs with several cutoffs, k-meshes, boxes and frozen cores.", "caveats": ["The error is judged from the changes with the k-mesh and from tests against a second program. The cohesive energy's error also has an allowance for the free atoms, which is largest, and partly a guess, for an open d shell. Both errors leave out the RPA's own error.", "The RPA's orbitals, r²SCAN's and not PBEsol's, were chosen here partly because they matched measured energies and volumes slightly better, in tests that may have included this crystal."]}, "notes": ["VASP calculated the energy by the RPA, with exact exchange, on r²SCAN's orbitals, for the structure that r²SCAN relaxed, and moved no atom.", "The exact exchange has a correction for the frozen outer core of Al, from separate runs with and without those shells in the valence.", "The error is judged from the changes with the k-mesh and from tests against a second program. The cohesive energy's error also has an allowance for the free atoms, which is largest, and partly a guess, for an open d shell. Both errors leave out the RPA's own error. The calculations went as far as 16 k-points for Ta₂Al, with reduced cutoffs on the finest mesh."], "structure": {"cell": {"a": 9.904, "c": 5.188}, "sites": [["Ta", "4f", 0.3979, 0.3979, 0], ["Ta", "8i", 0.1291, 0.4644, 0], ["Ta", "8j", 0.1814, 0.1814, 0.2518], ["Al", "2a", 0, 0, 0], ["Al", "8i", 0.0664, 0.7377, 0]], "relaxed_in": "r²SCAN", "starting_structure": "a calculated one from the Materials Project"}, "values": {"formation_energy_by_the_RPA_in_eV_per_atom": -0.25, "cohesive_energy_by_the_RPA_in_eV_per_atom": 6.71}, "notes_on_the_results": {"notes": ["Formation energy by the RPA: −0.25 ± 0.03 eV per atom, from bcc Ta (space group Im-3m) and fcc Al (space group Fm-3m), whose energies were found beforehand. Solid Ta and Al are as r²SCAN+rVV10 relaxed them.", "r²SCAN itself gives a formation energy of −0.302 eV per atom.", "Cohesive energy by the RPA: 6.71 ± 0.18 eV per atom, from free atoms, without zero-point motion. For comparison, it gives 8.1 ± 0.3 for bcc Ta and 3.22 for fcc Al, in eV per atom.", "r²SCAN itself gives a cohesive energy of 6.80 eV per atom. All of these leave out spin–orbit coupling, which lowers a free atom of Ta, whose shell is open. That alone would make a measured cohesive energy lower, by up to about 0.30 eV per atom."], "on_the_method": {"uncertainty_of_the_calculation": {"formation energy": "0.03 eV per atom", "cohesive energy": "0.18 eV per atom"}}}, "run_times": {"this_calculation": ["Choice of k-meshes: 1 s on 4 vCPUs (AMD EPYC).", "VASP, r²SCAN ground state (30 atoms, 432 k-points): 21 min on 16 vCPUs (AMD EPYC).", "VASP, RPA@r²SCAN total energy with its ground state (30 atoms, 2 k-points, 400 eV cutoff, all bands, 267 eV response cutoff): 6.2 h on 32 vCPUs (AMD EPYC).", "VASP, EXX@r²SCAN energy with its ground state, 2 runs (30 atoms, 2 k-points): 2.3 to 10 min each on 16 vCPUs (AMD EPYC).", "VASP, RPA@r²SCAN total energy at reduced cutoffs with its ground state, 3 runs (30 atoms, 320 eV cutoff, bands to 212 eV, 144 eV response cutoff): from 16 min (2 k-points) to 14 h (16 k-points) on 32 vCPUs, summing to 16 h.", "Together these used 729 vCPU-hours."]}}